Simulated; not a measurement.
{"formula": "NiMnIn2O6", "space_group": "P2_1/c", "property": "band gap", "method": {"name": "HSE06, without phonons or spin–orbit coupling", "program": "dft", "known_error": "In our tests on 44 magnetic insulators of 3d metals, HSE06 missed the measured gap, mostly an edge of absorption, by 0.7 eV on average, and was usually too wide."}, "notes": ["The least direct gap is taken within one spin.", "HSE06's band edges were sought on its k-mesh, at points where the ground state's bands lie at or near their edges, and where its own levels pointed to a narrower gap. So a place that symmetry doesn't fix is usually taken from those bands, and is only rough.", "Excitations within a partly filled d shell can absorb light far below this gap.", "HSE06 with spin–orbit coupling isn't set up here for magnets.", "Spin–orbit coupling, which is left out, may change this gap.", "Coordinates of k are in the reciprocal axes of the conventional cell.", "The remaining notes are on the crystal's structure and ground state.", "r²SCAN+U can choose the wrong magnetic order, or give one to a crystal that really has none."], "structure": {"cell": {"a": 5.139, "b": 5.352, "c": 9.136, "beta": 124.02}, "sites": [["Ni", "2a", 0, 0, 0], ["Mn", "2d", 0.5, 0, 0.5], ["In", "4e", 0.2246, 0.0631, 0.7472], ["O", "4e", 0.1406, 0.1896, 0.4377], ["O", "4e", 0.2448, 0.7062, 0.4281], ["O", "4e", 0.3882, 0.0577, 0.2621]], "relaxed_in": "r²SCAN+U (U = 2.4 eV on Ni and 1.7 eV on Mn)", "starting_structure": "a calculated one from the Materials Project"}, "values": {"band_gap_eV": 2.74, "gap_type": "indirect", "valence_top_at": "zone-boundary point k = (0.5, 0, 0)", "conduction_bottom_at": "near k = (0.13, 0, 0.21)", "least_direct_gap_eV": 2.9, "least_direct_gap_at": "zone-boundary point k = (0.5, 0, 0)", "band_gap_with_spin_orbit_eV": null, "sizes_of_the_largest_moments_within_atomic_spheres_μB": {"Mn": 2.73, "Ni": 1.68}}, "measured": ["Measured: ordered moment 3 μB (for Mn, 1.5 K, neutron powder diffraction).", "Measured: ordered moment 2.17 μB (for Ni, 1.5 K, neutron powder diffraction)."], "ground_state": {"method": "r²SCAN+U", "program": "dft", "energy_above_hull_meV_per_atom": 43, "band_gap_eV": 1.78, "magnetic_order": "ferromagnetic"}, "notes_on_the_results": {"notes": ["Both edges belong to the majority spin."]}, "run_times": {"this_property": ["HSE06 single point with band energies (20 atoms, 36 k-points, bands at 8 k-points, spin-polarised): 48 s on 16 vCPUs (AMD EPYC)."]}}